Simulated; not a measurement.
{"material": "bilayer Zr₅P₂S₄", "family": "van der Waals bilayers", "design": {"layer": "Zr5P2S4"}, "joint": "bilayer Zr₅P₂S₄", "method": "Two layers in vacuum, at 0 K, with their atoms and lattice relaxed in r²SCAN+rVV10 (PAW, 500 eV, and 700 eV for the lattice). They are also pressed up to 1.2 Å closer and relaxed again, and the lower minimum is kept. Stiffnesses are those between the layers' centres of mass, with each plane of atoms free to move as a whole, and that for shear is the mean of two directions. The parted layers keep the joint's lattice. Where a crystal has two unlike gaps that alternate, only one is calculated. Band gaps are found on a k-mesh, where any spin–orbit shift is r²SCAN's, and any shift to HSE06 is interpolated from a mesh that may be coarser. Energies and forces have no spin–orbit coupling or dipole correction. No other stacking, magnetic order or charge-density wave is sought.", "check_against_measurements": {"summary": "Against the shear modes of few-layer graphene, hBN and 18 stacks of chalcogenides, measured by Raman scattering or pump and probe, the mean shear stiffness was 38% off in a change between two of them, and it met the check's bar only without Bi₂Te₃ (Zhao et al., 2014), which had been set aside beforehand. It was too low in every case, and by 26 to 62% in the tellurides, among them MnBi₂Te₄ (Bartram et al., 2022), the only magnet or ternary, and one crystal's softer direction was threefold off (Froehlicher et al., 2017). Against breathing modes the normal stiffness was too low in 17 of 20 crystals, and most of its error is from Bi₂Te₃ and MnBi₂Te₄, whose measurements others contradict. The gap was 0.15 Å wider on average than 26 bulk crystals' (Crystallography Open Database), or 0.08 Å without the four whose outermost atoms are pnictogens. The work of separation missed its bar, and at 0.19 J/m² off in a change did no better than predicting none.", "properties": {"shear stiffness": {"bar": "met", "least_change_taken_as_resolved": "40%"}, "normal stiffness": {"bar": "missed, with an error in a change of 76% on all 20 crystals, against a bar of 28%, and 104% for predicting no change", "least_change_taken_as_resolved": "80%"}, "gap between the layers": {"bar": "missed, with an error in a change of 0.33 Å, against a bar of 0.15, and 0.64 for predicting no change", "least_change_taken_as_resolved": "0.35 Å"}}, "failed": {"work of separation": "an error in a change of 0.19 J/m², against a bar of 0.10 and 0.19 for predicting no change"}}, "start": "The layers began as they lie in a library's structure of the crystal, which a learned potential had relaxed. The library doesn't list that structure as measured. Their gap began at 3.45 Å. Once relaxed, they were pressed 1.2 Å closer and relaxed again, which led to the same energy, within 0.002 J/m².", "spins": "The calculation has no spin polarisation.", "k_mesh": [17, 17], "values": {"normal_stiffness_GPa_per_nm": 57.5, "breathing_mode_per_cm": 18.4, "breathing_mode_share_of_rigid_motion": 0.98, "shear_stiffness_GPa_per_nm": 16.3, "shear_modes_per_cm": [9.8, 9.8], "gap_between_outermost_nuclei_angstrom": 2.928, "nearest_atoms": "S–S", "nearest_distance_angstrom": 3.6, "work_of_separation_J_per_m2": 0.371, "rigid_pull_angstrom_and_J_per_m2": [[-0.358, 0.0696], [-0.178, 0.0142], [0.002, 0.0], [0.182, 0.0101], [0.362, 0.0333], [0.542, 0.0623], [0.722, 0.0927], [0.902, 0.122], [1.082, 0.1489]], "one_layer_as_it_lies_in_the_joint": {"method": "r²SCAN+rVV10 without spin–orbit coupling", "band_gap_eV": 0}, "bilayer": {"method": "r²SCAN+rVV10 without spin–orbit coupling", "band_gap_eV": 0}}, "structure_before_relaxing": {"lattice_angstrom": [[3.6389, 0.0, 0.0], [-1.8194, 3.1514, 0.0], [0.0, 0.0, 51.84]], "symbols": ["Zr", "P", "Zr", "S", "Zr", "Zr", "S", "S", "Zr", "P", "S", "Zr", "P", "Zr", "S", "Zr", "Zr", "S", "S", "Zr", "P", "S"], "positions_angstrom": [[0.0, 0.0, 19.707], [1.819, 1.05, 21.159], [0.0, 0.0, 16.266], [0.0, 2.101, 17.915], [0.0, 2.101, 22.729], [0.0, 0.0, 12.824], [1.819, 1.05, 14.616], [0.0, 0.0, 24.196], [1.819, 1.05, 9.802], [0.0, 2.101, 11.372], [0.0, 0.0, 8.335], [1.819, 1.05, 39.016], [0.0, 2.101, 40.468], [1.819, 1.05, 35.574], [0.0, 0.0, 37.224], [0.0, 0.0, 42.038], [1.819, 1.05, 32.133], [0.0, 2.101, 33.925], [1.819, 1.05, 43.505], [0.0, 2.101, 29.111], [0.0, 0.0, 30.681], [1.819, 1.05, 27.644]], "layer": [0, 0, 0, 0, 0, 0, 0, 0, 0, 0, 0, 1, 1, 1, 1, 1, 1, 1, 1, 1, 1, 1]}, "structure": {"lattice_angstrom": [[3.6197, 0.0, 0.0], [-1.8099, 3.1348, 0.0], [0.0, 0.0, 48.6]], "symbols": ["Zr", "P", "Zr", "S", "Zr", "Zr", "S", "S", "Zr", "P", "S", "Zr", "P", "Zr", "S", "Zr", "Zr", "S", "S", "Zr", "P", "S"], "positions_angstrom": [[0.0, 0.0, 18.343], [1.81, 1.045, 19.799], [0.0, 0.0, 14.92], [0.0, 2.09, 16.559], [0.0, 2.09, 21.363], [0.0, 0.0, 11.498], [1.81, 1.045, 13.282], [0.0, 0.0, 22.835], [1.81, 1.045, 8.476], [0.0, 2.09, 10.041], [0.0, 0.0, 7.005], [1.81, 1.045, 37.1], [0.0, 2.09, 38.557], [1.81, 1.045, 33.678], [0.0, 0.0, 35.316], [0.0, 0.0, 40.122], [1.81, 1.045, 30.255], [0.0, 2.09, 32.039], [1.81, 1.045, 41.593], [0.0, 2.09, 27.235], [0.0, 0.0, 28.799], [1.81, 1.045, 25.763]], "layer": [0, 0, 0, 0, 0, 0, 0, 0, 0, 0, 0, 1, 1, 1, 1, 1, 1, 1, 1, 1, 1, 1]}, "run_times": ["r²SCAN+rVV10 relaxation of the lattice in the DFT code, 2 runs (22 atoms): 218 to 431 s each on 16 vCPUs (Intel Xeon).", "r²SCAN+rVV10 relaxation, 3 runs (11 to 22 atoms): 19 to 38 s each on 16 vCPUs (Intel Xeon).", "r²SCAN+rVV10 single points, 19 runs (22 atoms): 68 to 1,796 s each on 16 vCPUs (AMD EPYC, Intel Xeon).", "r²SCAN+rVV10 band edges, 2 runs (11 to 22 atoms): 11 to 23 s each on 16 vCPUs (Intel Xeon)."]}